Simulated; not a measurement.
{"formula": "ZrF4", "space_group": "P-1", "property": "relaxed structure and formation energy", "method": {"name": "r²SCAN", "program": "dft", "known_error": "On oxides and halides in our tests, it missed measured formation enthalpies by 0.07 eV per atom and volumes by 1% on average. Its competing phases and elements may have used any of our builds. Put on one zero, their energies agreed within 0.13 meV per atom in nine of ten, but about one magnetic run in fifty ended in another state."}, "notes": ["A learned potential took the relaxation's first steps, and DFT finished it. No distortion of lower symmetry was looked for, except any that an order of spins or orbitals brings, so the crystal may be unstable against one.", "The hull is built from a list of measured and predicted phases of these elements, in the same method. Most of those were relaxed by a learned potential and then loosely by DFT, which in a few left the potential's cell as it was.", "In our tests the cohesive energies of 22 transition metals missed by 0.4 eV per atom on average, and a compound carries its elements' errors in proportion.", "A label such as F1 counts that element's sites, in the structure's order.", "The formation energy is relative to ω-Zr (lower in r²SCAN than its usual form) and F₂ molecules.", "The gap of a halide in r²SCAN is typically 25 to 35% too narrow, by our tests."], "caution": "Some of these results are doubtful; see the notes after them.", "structure": {"cell": {"a": 4.914, "b": 5.411, "c": 5.541, "alpha": 63.64, "beta": 70.2, "gamma": 83.46}, "sites": [["Zr", "2i", 0.2415, 0.2388, 0.0737], ["F", "1a", 0, 0, 0], ["F", "1b", 0, 0, 0.5], ["F", "2i", 0.0266, 0.4922, 0.7813], ["F", "2i", 0.4323, 0.8235, 0.235], ["F", "2i", 0.469, 0.672, 0.7853]], "relaxed_in": "r²SCAN", "before_relaxation": {"source": "a calculated one from the Alexandria database", "space_group": "P-1", "cell": {"a": 5.012, "b": 5.468, "c": 5.66, "alpha": 63.78, "beta": 69.82, "gamma": 83.49}, "sites": [["Zr", "2i", 0.242, 0.2382, 0.0744], ["F", "1a", 0, 0, 0], ["F", "1b", 0, 0, 0.5], ["F", "2i", 0.0303, 0.4925, 0.7831], ["F", "2i", 0.4326, 0.825, 0.2336], ["F", "2i", 0.4736, 0.6696, 0.7854]]}}, "values": {"formation_energy_eV_per_atom": -4.0, "energy_above_hull_meV_per_atom": 45, "cohesive_energy_eV_per_atom": 5.84, "band_gap_eV": 6.2, "gap_is_direct": false, "least_direct_gap_eV": 6.35, "density_g_per_cm3": 4.48, "volume_Å3_per_atom": 12.41, "magnetic_order": "none", "dimensions_of_bonding": 3, "is_polar": false, "nearest_neighbours_Å": {"Zr–F": 2.03}, "neighbours": {"Zr": "8 F at 2.03 to 2.31 Å", "F1": "2 Zr at 2.10 Å (180° apart)", "F2": "2 Zr at 2.10 Å (180° apart)", "F3": "2 Zr at 2.09 and 2.12 Å (111° apart)", "F4": "2 Zr at 2.03 and 2.24 Å (113° apart)", "F5": "2 Zr at 2.03 and 2.31 Å (114° apart)"}, "shortest_distances_of_other_pairs_Å": {"Zr–Zr": 3.47}, "lowest_mixture_of_other_formulas": [{"formula": "ZrF3", "space_group": "Cmmm", "share_of_atoms": 0.8, "formation_energy_eV_per_atom": -3.587, "structure_is_by_analogy": true}, {"formula": "F2", "space_group": "C2/c", "share_of_atoms": 0.2, "formation_energy_eV_per_atom": -0.048, "structure_is_from": "the Materials Project"}], "energy_above_that_mixture_meV_per_atom": -1121}, "measured": ["Measured on ZrF4 (C2/c): cohesive energy 5.85 eV per atom (heats of formation).", "Measured on ZrF4 (C2/c): density 4.6 g/cm³ (289 K).", "Measured on ZrF4 (C2/c): formation enthalpy -1911 kJ/mol, or -3.961 eV/atom (298 K, fluorine bomb calorimetry).", "Measured on ZrF4 (monoclinic, C2/c): formation enthalpy -1911.3 kJ/mol (298 K).", "Measured on ZrF4 (P42/m): volume 12.04 Å³/atom (293 K, diffraction)."], "notes_on_the_results": {"notes": ["Through its 8 F, Zr shares edges with 3 Zr, and corners with 2 Zr.", "The crystal lies 45 meV per atom above another structure of this formula, a measured one (COD 2019609) in space group P2_1/c. That structure has a formation energy of −4.045 eV per atom and 12.0 Å³ per atom, and is listed with 20 atoms in its primitive cell. On its own mesh of k-points, that structure's gap is 6.3 eV in r²SCAN.", "No moments survive from a start with parallel spins.", "The band gap is indirect, from the zone-boundary point k = (0, 0.5, 0) to the zone-boundary point k = (0.5, 0, 0). The least direct gap lies at the zone-boundary point k = (0.5, 0, 0). Here k is in the reciprocal axes of the conventional cell."]}, "run_times": {"relaxation_and_ground_state": ["The learned potential PET-MAD, first guess at the structure, which DFT may not use (10 atoms): 11 s on 4 vCPUs (Intel Xeon).", "r²SCAN single point (10 atoms, 80 k-points, spin-polarised): 19 s on 4 vCPUs (Intel Xeon).", "r²SCAN single point (10 atoms, 336 k-points): 10 s on 16 vCPUs (Intel Xeon).", "r²SCAN relaxation (10 atoms, 80 k-points, 6 steps): 5 s on 16 vCPUs (AMD EPYC).", "r²SCAN single point with band energies (10 atoms, 80 k-points, bands at 251 k-points): 14 s on 16 vCPUs (Intel Xeon).", "r²SCAN single point with band energies, 2 runs (10 atoms, 80 k-points): 12 s (bands at 15 k-points) and 16 s (bands at 67 k-points) on 4 vCPUs (Intel Xeon).", "Together these used 12 vCPU-minutes."]}}